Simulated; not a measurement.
{"formula": "C16H20CoMo6N6O22", "space_group": "P-1", "property": "refractive index and optical absorption", "method": {"name": "r²SCAN+rVV10 by independent particles, moved to HSE06's gap, without excitons, local fields, phonons or spin–orbit coupling", "program": "dft", "known_error": "We have no test on magnets, and in our tests on 54 other crystals with direct gaps over 1.2 eV, it missed the refractive index measured below the gap by 3% on average."}, "notes": ["The onsets share the error of HSE06's gap. In our tests on 44 magnetic insulators of 3d metals, HSE06 missed the measured gap, mostly an edge of absorption, by 0.7 eV on average, and was usually too wide.", "Coordinates of k are in the reciprocal axes of the conventional cell.", "The remaining notes are on the crystal's structure and ground state.", "Without a U, the gap in r²SCAN+rVV10 of a compound with moments on an open d shell can be several times too narrow.", "r²SCAN+rVV10 can choose the wrong magnetic order, or give one to a crystal that really has none."], "caution": "Some of these results are doubtful; see the notes after them.", "structure": {"cell": {"a": 7.59, "b": 9.994, "c": 10.152, "alpha": 106.77, "beta": 92.26, "gamma": 99.19}, "sites": [["Co", "1a", 0, 0, 0], ["Mo", "2i", -0.004, 0.0954, 0.3803], ["Mo", "2i", 0.3043, 0.1949, 0.6433], ["Mo", "2i", 0.5059, 0.9257, 0.642], ["C", "2i", 0.1603, 0.7199, 0.8872], ["C", "2i", 0.1685, 0.6069, 0.3022], ["C", "2i", 0.1851, 0.6418, 0.0689], ["C", "2i", 0.2195, 0.6133, 0.9306], ["C", "2i", 0.2152, 0.5373, 0.3932], ["C", "2i", 0.2245, 0.5698, 0.1685], ["C", "2i", 0.3243, 0.4603, 0.1316], ["C", "2i", 0.3704, 0.3965, 0.2277], ["O", "2i", -0.0018, 0.728, 0.5912], ["O", "2i", 0.0109, 0.0301, 0.2029], ["O", "2i", 0.0468, 0.1264, 0.5974], ["O", "2i", 0.2537, 0.96, 0.6198], ["O", "2i", 0.2586, 0.0882, 0.4101], ["O", "2i", 0.2613, 0.1009, 0.0154], ["O", "2i", 0.3173, 0.2371, 0.821], ["O", "2i", 0.3336, 0.3546, 0.6074], ["O", "2i", 0.4249, 0.7513, 0.6255], ["O", "2i", 0.4508, 0.9953, 0.1832], ["O", "2i", 0.4808, 0.8736, 0.4043], ["N", "2i", 0.0929, 0.8082, 0.9904], ["N", "2i", 0.1074, 0.7587, 0.0989], ["N", "2i", 0.3162, 0.4365, 0.355], ["H", "2i", 0.0697, 0.8143, 0.1907], ["H", "2i", 0.09, 0.6897, 0.3372], ["H", "2i", 0.1617, 0.7362, 0.7867], ["H", "2i", 0.1759, 0.5604, 0.4972], ["H", "2i", 0.2759, 0.5257, 0.8692], ["H", "2i", 0.3039, 0.1364, 0.9398], ["H", "2i", 0.351, 0.0564, 0.0497], ["H", "2i", 0.3497, 0.3884, 0.4269], ["H", "2i", 0.3658, 0.4237, 0.0285], ["H", "2i", 0.4507, 0.3144, 0.2078]], "relaxed_in": "r²SCAN+rVV10", "starting_structure": "a measured one from the Crystallography Open Database"}, "values": {"refractive_index_at_long_wavelengths": 1.98, "electronic_permittivity": 3.92, "refractive_index_at_589_nm": 2.04, "refractive_index_at_589_nm_by_polarisation": {"at 34° from a": 1.86, "at 37° from b": 2.08, "at 12° from c": 2.18}, "birefringence_at_long_wavelengths": 0.273, "birefringence_at_589_nm": 0.317, "abbe_number": 19, "onset_of_direct_absorption_at_1_per_μm_eV": 3.14, "onset_above_band_gap_eV": 0.16, "onset_of_direct_absorption_at_10_per_μm_eV": 4.83, "direct_absorption_at_589_nm_per_μm": 0, "efficiency_of_an_ideal_solar_cell_0.5_μm_thick_by_direct_absorption_percent": 3.0}, "ground_state": {"method": "r²SCAN+rVV10", "program": "dft", "energy_above_hull_meV_per_atom": 151, "magnetic_order": "ferromagnetic", "kind_of_order_is_decided_in_this_method": false}, "notes_on_the_results": {"notes": ["Every transition is moved up by 1.60 eV, which makes the least direct gap 3.00 eV, as in HSE06. The band gap in HSE06 is 2.98 eV, and without a phonon or the flip of a spin nothing is absorbed between the two.", "The transition across r²SCAN+rVV10's least direct gap, at the zone-boundary point k = (0.5, 0, 0), is forbidden or nearly so: its Kane energy 2|p|²/m is under 0.01 eV. The first transition at that point whose mean Kane energy is 1 eV or more lies 1.88 eV higher.", "Some polarisation reaches 1 per μm at 3.12 eV, and at 4.39 eV all of them do, a spread of 1.27 eV. The first polarisation lies at 22° from c and the last at 21° from a, 77° apart.", "Up to 10 eV, the mean ε₂, smoothed by 0.1 eV, has peaks of 0.49 at 3.3 eV, 3.9 at 5.2 eV, 5.7 at 6.9 eV and 2.9 at 9.0 eV.", "Sunlight (AM1.5G) offers 2.0 mA/cm² above the band gap of 2.98 eV, of which a film 500 nm thick on a mirror, with no reflection at its front, absorbs 1.2. With only the radiative loss of a perfect absorber with that gap, a film's efficiency would be 3.0%. That is as uncertain as the absorption near the edge.", "The shift exceeds the gap that it corrects, so the strength of the absorption near the edge is uncertain. Where that absorption is strong, the index is uncertain too, even at long wavelengths. In a magnet one shift for all transitions is crude, and those within an ion's own shell, which colour many such crystals, are missing. Local fields would lower the index and the absorption most for light polarised perpendicular to its layers. In our tests on four layered semiconductors, that index less the one within the layers was 0.2 to 0.6 too high, so a large birefringence may be half the real one, and a small one many times too small or of the wrong sign.", "The remaining notes are on the crystal's structure and ground state.", "The magnetic order is undecided, since the lowest states are too close to rank with confidence. The spins lie 7.6 Å or more apart and hardly couple, so they would be paramagnetic at all but the lowest temperatures.", "The gap depends on the order: in r²SCAN+rVV10 and on the same k-points, another state, with opposed spins and no net moment, has a gap that is 0.06 eV wider."]}, "run_times": {"this_property": ["HSE06 single point with band energies (71 atoms, 12 k-points, bands at 6 k-points, spin-polarised): 2.4 min on 32 vCPUs (AMD EPYC).", "r²SCAN+rVV10 single point with independent-particle optics (71 atoms, 72 k-points, 36-point k-mesh for the optics, 384 bands, k·p interpolation between the k-points, spin-polarised): 4.4 min on 16 vCPUs (AMD EPYC).", "r²SCAN+rVV10 single point with independent-particle optics (71 atoms, 72 k-points, 1 k-point for the optics, 120 empty bands, spin-polarised): 7.1 min on 16 vCPUs (AMD EPYC).", "Together these used 4.3 vCPU-hours."]}}